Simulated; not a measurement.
{"formula": "K6Si2O7", "space_group": "P2_1/c", "property": "point defect", "of": {"defect": "C on O's site", "site": ["O", "2a", 0, 0, 0]}, "method": {"name": "r²SCAN supercell at one k-point, searched from several starting structures in PBEsol, relaxed in VASP, given its energies by single points in our DFT code, corrected for its size, and set against HSE06's band edges", "program": "VASP 6.6.1 for the supercells' structures, with our DFT code for their energies, our DFT code for the band edges and the permittivity, and pydefect 0.10.1 for the correction", "known_error": "Twenty-four acceptors' levels were 0.26 eV from measured ones on average, and mostly too deep; formation energies were 0.5 eV off for Schottky and Frenkel pairs, nearly all in halides, and a like calculation of neutral oxygen vacancies was 0.8 eV off. All those tests but the oxygen vacancies' had VASP's energies for the supercells, and not our DFT code's. The cells weren't relaxed again in our DFT code, which would usually change the energies only slightly. A capture's relaxation and emission peak are more sensitive to that."}, "notes": ["O₂ is taken as no richer than at 1000 K and 1 bar, and all else is at 0 K.", "The remaining notes are on the crystal's structure and ground state.", "The gap in r²SCAN is typically 20 to 30% too narrow, by our tests."], "caution": "Some of these results are doubtful; see the notes after them.", "structure": {"cell": {"a": 6.436, "b": 8.87, "c": 10.855, "beta": 124.88}, "sites": [["K", "4e", 0.1028, 0.2179, 0.2224], ["K", "4e", 0.2931, 0.5262, 0.0454], ["K", "4e", 0.4708, 0.149, 0.0857], ["Si", "4e", 0.174, 0.636, 0.6263], ["O", "2a", 0, 0, 0], ["O", "4e", 0.0054, 0.2147, 0.4346], ["O", "4e", 0.2391, 0.5818, 0.7878], ["O", "4e", 0.4279, 0.6589, 0.6287]], "relaxed_in": "r²SCAN", "starting_structure": "a measured one from the Crystallography Open Database"}, "values": {"host_band_gap_eV": 5.25, "stable_charges": [2, 1, 0, -1, -2], "transition_levels": [{"charges": "+2/+1", "above_valence_band_eV": 0.71, "below_conduction_band_eV": 4.55}, {"charges": "+1/0", "above_valence_band_eV": 1.69, "below_conduction_band_eV": 3.57}, {"charges": "0/-1", "above_valence_band_eV": 3.63, "below_conduction_band_eV": 1.63}, {"charges": "-1/-2", "above_valence_band_eV": 4.94, "below_conduction_band_eV": 0.31}], "formation_energy_with_fermi_level_at_valence_band_top_eV": {"+2": null, "+1": 1.44, "0": 3.13, "-1": 6.76, "-2": 11.7}, "formation_energy_with_fermi_level_in_mid_gap_eV": 3.13, "growth_for_these_energies": {"favours_the_defect": "most", "chemical_potentials_from_elements_at_0_K_eV": {"C": -0.06, "O": -4.92}, "in_equilibrium_with": ["elemental K", "solid KC₈ from the Materials Project", "solid SiC from the Materials Project"]}, "unpaired_electrons": {"+2": null, "+1": 1, "0": 2, "-1": 1, "-2": 0}}, "ground_state": {"method": "r²SCAN", "program": "our DFT code", "energy_above_hull_meV_per_atom": 0, "magnetic_order": "none"}, "notes_on_the_results": {"notes": ["Charges from +2 to −2 were calculated, in a supercell of 60 atoms whose images lie 10.9 Å apart. There, at one mean-value k-point, away from Γ, VASP relaxed 18 defect structures with PBEsol, and then, with r²SCAN, the best at each charge that the defect held. A relaxation stops, often at its first step in the second functional, once it is predicted to gain under 4 meV more in the first or 8 meV in the second, and that gain is counted. One that runs out of steps may have up to 50 meV left. The size correction (after Kumagai and Oba) uses a static permittivity of 6.3 to 7.8 by axis. Of three sites it is on the one that is lowest at a charge of −2, by 0.95 and 1.61 eV in PBEsol. Its other charges were started only there, and on another site its levels may differ. Of the four sites that O has, only three were calculated.", "Aligned by the mean electrostatic potential, HSE06's valence-band top lies 0.78 eV below r²SCAN's, and its conduction-band bottom 0.22 eV above r²SCAN's, whose gap is 4.24 eV with the supercell's settings. Unless it is said below, a deep level stays put while those edges move, so its depth changes by that edge's shift.", "The formation energies and levels are from single points in our DFT code with r²SCAN, at the same k-point, on the structures that VASP relaxed: the perfect cell's and the defect's at charges of +2, +1, 0, −1 and −2. The elements' energies are our DFT code's too, as the chemical potentials are. The structures, the spins, the orbitals that decide which states count and the relaxation that follows a capture are VASP's. So are r²SCAN's own gap and band edges above, and the energy by which the perfect crystal traps a carrier, which therefore compares only roughly with the energies here.", "At a charge of −2, it has 2 Si at 1.75 Å, where O had 2 Si at 1.68 Å. At a charge of −1, with one unpaired electron and 59% of the atoms' spin on one C, it has 2 Si at 1.79 Å, where O had 2 Si at 1.68 Å. At a charge of 0, with two unpaired electrons and 62% of the atoms' spin on one C, it has 2 Si at 1.82 Å, where O had 2 Si at 1.68 Å. At a charge of +1, with one unpaired electron and 60% of the atoms' spin on one C, it has 1 O at 1.50 Å and 1 Si at 1.78 Å, where O had 2 Si at 1.68 Å (of which 1 Si is now 1.89 Å away), and lies 0.3 Å off the site, and one O atom has moved 1.0 Å towards the defect's site. At a charge of +2, it has 1 O at 1.33 Å and 1 Si at 1.81 Å, where O had 2 Si at 1.68 Å (of which 1 Si is now 1.91 Å away), and lies 0.3 Å off the site, and one O atom has moved 1.2 Å towards the defect's site.", "The level (+2/+1) lies inside r²SCAN's own valence band, and would leave the gap if it moved with that edge to HSE06's. By this method, the last hole at a charge of +2 is bound hardly more deeply, if at all, than one that traps itself in the perfect crystal, which gains 0.83 eV with its self-interaction avoided. So it may belong or pass to the host, and that charge may not be stable. Each charge's spin was chosen at a k-point that splits degenerate levels, and in PBEsol unless another came close there, so a higher one may be the true one. Only the nearest neighbours are listed, so longer bonds may be left out. HSE06 often makes so wide a gap too narrow, by a few tenths of an eV or, in the widest, by over 2 eV, so levels may lie further from one edge or both than is given, and one just inside the true gap may be missed. The edges' error also passes into the formation energies of charged states, and of those with a shallow or localised carrier.", "With two or more holes, this defect may have a lower structure than the search found, since the atoms around it can then bond or move in more ways than were tried. So the values that this is likeliest to change aren't given, and the others are for the structures that were found."]}, "run_times": {"this_property": ["Our DFT code, r²SCAN single point (30 atoms, 24 k-points): 13 s on 4 vCPUs (AMD EPYC).", "Our DFT code, HSE06 single point (30 atoms, 12 k-points): 91 s on 16 vCPUs (AMD EPYC).", "Our DFT code, r²SCAN single point with band energies (30 atoms, 40 k-points, bands at 4 k-points): 10 s on 16 vCPUs (AMD EPYC).", "Our DFT code, r²SCAN DFPT Γ-point phonons, permittivity and Born charges with their ground state (30 atoms, 24 k-points, further k-points of its own for the field's response): 84 s on 16 vCPUs (AMD EPYC).", "pydefect, finite-size charge corrections, 18 runs: 2 to 3 s each on 4 vCPUs, summing to 40 s.", "Our DFT code, r²SCAN single point, 6 runs (60 atoms, 1 k-point): from 13 s to 56 s (spin-polarised, charged cell) on 4 vCPUs (Intel Xeon), summing to 2.6 min.", "Its runs, timed or not, include those on the perfect crystal, and any on an element, but not those behind its hull of competing phases."]}}